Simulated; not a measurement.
{"formula": "C14H10FNO2", "space_group": "P2_1", "property": "spin–orbit splittings at the band edges", "method": {"name": "r²SCAN with spin–orbit coupling", "program": "dft", "known_error": "In our tests on 11 semiconductors with no atom heavier than tellurium, r²SCAN's split-off energies were typically 5% under the measured ones (in Carrier and Wei, arXiv:cond-mat/0403409), while its gaps are usually too narrow, and its spin splittings have had only one test against measurement (Sakano et al., arXiv:1205.3005)."}, "notes": ["The bands, and so the gap, were made self-consistent with spin–orbit coupling, with no atom moved.", "Coordinates of k are in the reciprocal axes of the conventional cell.", "The remaining notes are on the crystal's structure and ground state.", "In a crystal of molecules, the gap in r²SCAN+rVV10 was typically 35 to 45% narrower than by G₀W₀ in our tests."], "values": {"r²SCAN_gap_without_the_coupling_eV": 2.84, "r²SCAN_gap_with_the_coupling_eV": 2.84, "valence_top_at": "zone-boundary point k = (0.5, 0, −0.5)", "conduction_bottom_at": "zone-boundary point k = (0, 0, 0.5)", "valence_spin_splitting_meV": 0, "valence_spin_splitting_coefficient_α_eV_Å": "under 0.05", "conduction_spin_splitting_meV": 0, "conduction_spin_splitting_coefficient_α_eV_Å": "under 0.05"}, "structure": {"cell": {"a": 4.168, "b": 9.169, "c": 13.566, "beta": 94.37}, "sites": [["C", "2a", 0.0067, 0, 0.0711], ["C", "2a", -0.0002, 0.1745, 0.685], ["C", "2a", 0.0242, 0.8134, 0.2711], ["C", "2a", 0.1134, 0.4366, 0.6884], ["C", "2a", 0.1559, 0.4107, 0.3118], ["C", "2a", 0.15, 0.5509, 0.2702], ["C", "2a", 0.1682, 0.164, 0.5999], ["C", "2a", 0.2725, 0.4181, 0.6042], ["C", "2a", 0.3021, 0.2959, 0.2666], ["C", "2a", 0.3017, 0.5709, 0.1818], ["C", "2a", 0.306, 0.2844, 0.5585], ["C", "2a", 0.3305, 0.7153, 0.1369], ["C", "2a", 0.4421, 0.3161, 0.1773], ["C", "2a", 0.443, 0.4534, 0.1357], ["H", "2a", 0.0244, 0.9189, 0.0132], ["H", "2a", 0.044, 0.3911, 0.38], ["H", "2a", 0.0773, 0.1072, 0.0457], ["H", "2a", 0.0988, 0.5427, 0.7224], ["H", "2a", 0.1966, 0.0589, 0.5654], ["H", "2a", 0.2369, 0.5008, 0.9047], ["H", "2a", 0.3085, 0.1892, 0.301], ["H", "2a", 0.4427, 0.2752, 0.4941], ["H", "2a", 0.4468, 0.9725, 0.9327], ["H", "2a", 0.4483, 0.7258, 0.8591], ["O", "2a", 0.2365, 0.9668, 0.1535], ["O", "2a", 0.4703, 0.7401, 0.0623], ["N", "2a", 0.1895, 0.8269, 0.187], ["F", "2a", 0.4066, 0.5367, 0.5646]], "relaxed_in": "r²SCAN+rVV10", "starting_structure": "a measured one from the Crystallography Open Database"}, "ground_state": {"method": "r²SCAN+rVV10", "program": "dft", "energy_above_hull_meV_per_atom": 296, "magnetic_order": "none"}, "notes_on_the_results": {"notes": ["Without the coupling, neither edge is a threefold level that lies clear of the other bands, so no split-off energy is given.", "Spins at the valence edge: the band's two branches lie within 1 meV of each other. Near the zone-boundary point k = (0.5, 0, −0.5) they have no splitting that is linear in k, or one with a coefficient under 0.05 eV Å.", "Spins at the conduction edge: the band's two branches lie within 1 meV of each other. Near the zone-boundary point k = (0, 0, 0.5) they have no splitting that is linear in k, or one with a coefficient under 0.05 eV Å.", "The remaining notes are on the crystal's structure and ground state.", "Its volume ends 5% smaller than in the measured structure from which it began. The calculation leaves out thermal and zero-point expansion."]}, "run_times": {"this_property": ["r²SCAN single point, 2 runs (56 atoms): 10 s (20 k-points) and 25 s (84 k-points) on 16 vCPUs (AMD EPYC).", "r²SCAN single point with band energies, 2 runs (56 atoms, 20 k-points): 26 s (bands at 38 k-points) and 27 s (bands at 71 k-points) on 16 vCPUs (AMD EPYC).", "r²SCAN+SOC single point with band energies (56 atoms, 20 k-points, with a search for the band edges over many further k-points): 2.3 min on 16 vCPUs (AMD EPYC).", "Together these used 61 vCPU-minutes."]}}